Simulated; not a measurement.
{"property": "adsorption energy", "adsorbate": "Pt(MeCp)Me3", "adsorbate_name": "trimethyl(methylcyclopentadienyl)platinum", "adsorbate_formula": "C9H16Pt", "surface": "bare Ta(110)", "series": ["Adsorption of Pt(MeCp)Me3 on the close-packed faces of bare metals, changing the metal"], "definition": "The energy of the slab with one adsorbate, less those of the relaxed clean slab and the free adsorbate, so that a negative one means binding. It has no zero-point, thermal or spin–orbit term.", "method": "Plane-wave PAW DFT, with a dipole correction and Gaussian smearing of 0.2 eV, extrapolated to none. r²SCAN+rVV10 relaxed the slabs at a cutoff of 570 eV with a shifted 3×3 mesh. rev-vdW-DF2 and vdW-DF2 each relaxed the lowest structure and its references again, with no search of its own (so a looser form may be lower in it) and with the slab scaled to its own lattice, at 510 eV (570 for vdW-DF2). The free adsorbate is in a box, at Γ with 0.01 eV of smearing, relaxed from a conformer that the learned potential OrbMol chose. The DFT code's cutoffs are the middle of a smooth edge, and its single points have its search for lower electronic states. The slab's runs have no spin.", "slab": "The slab was cut from the bulk crystal, with 4 atomic layers. The lowest 2 are held at the bulk's places. Its cell has 64 Ta, and one adsorbate on one side, which is 0.81 per nm².", "search": "The learned potential PET-MAD with D3 and another learned potential proposed poses from 240 starts and 48 further moves. DFT took a few steps in 15 trials, and went on to relax 6. The search was for the whole molecule, and didn't look for its reactions, whose products may lie much lower. One of DFT's starts was a structure from a separate study on the same slab. Whichever whole structure was lowest was relaxed further, with a tolerance of 0.005 eV/Å. A further search with PET-MAD, from 80 more starts, let the molecule's ligands slip on its metal, and DFT's trials include its best whole poses. Starts were put in contact, so a barrier may lie between the gas and a structure here.", "known_errors": "Against 16 measured energies of NH₃ and small organic molecules on Cu, Ag, Au and Pt, r²SCAN+rVV10 failed our check. It missed them by 0.22 eV on average (31% of their mean), always binding too strongly, and changes between like cases by 0.22 eV (42%). The other methods' errors in the energies were 11% in rev-vdW-DF2, 34% in vdW-DF2 and 55% in RPBE (4 cases). None of those adsorbates had Pt. Against the RPA on its own structures, on Cu, Ru, Mo and TiN, r²SCAN+rVV10 bound molecules more strongly by 0.42 eV on average (44%, in 38 cases), and atoms and radicals by 0.45 eV (12%, in 17). rev-vdW-DF2 did so by 21% and 13%. In 70 random cases, two searches that were at least as thorough as this one differed by over 0.05 eV in five (by up to 1.2 eV, or about 50%), and in a sixth only one of them found a minimum with the molecule whole. So a lower structure is missed in a few per cent or more. In 25 cases, 1.3 to 2 times the area moved the energy by 0.02 eV on average (1%), and 0.19 at most. On ten metallic faces two more held layers moved CO's and O's energies by 0.06 eV on average (2%), and by 0.13 at most.", "notes": ["A ligand has slipped or loosened, so that 4 of the molecule's 8 Pt–C bonds are still near a normal length."], "doubts": ["Some of these results are doubtful; see the notes after them."], "adsorption_energy_eV": {"r²SCAN+rVV10": -5.77, "rev-vdW-DF2": -4.84, "vdW-DF2": null}, "why_null": {"vdW-DF2": "It didn't keep this form in that functional. It is split into C3H9Pt (bonded to the surface's Ta) and C6H7 (bonded to the surface's Ta). Within the adsorbate 5 Pt–C bonds opened."}, "agreement": "The 2 functionals agree on the sign. They span 0.93 eV, or 16% of r²SCAN+rVV10's value.", "lower_product_from_another_start": {"about": "So in r²SCAN+rVV10 the whole adsorbate is at best metastable. The barrier to this wasn't calculated and may be high, and other products may lie lower.", "binding": "It is split into C8H13Pt (bonded to the surface's Ta) and CH3 (bonded to the surface's Ta). Within the adsorbate 4 Pt–C bonds opened.", "energy_from_the_same_zero_eV": {"r²SCAN+rVV10": -5.96, "rev-vdW-DF2": -5.02, "vdW-DF2": -3.06}}, "in_r²SCAN+rVV10": {"geometry": {"about": "A bond here is a distance within 0.4 Å of the sum of two covalent radii, or 0.3 Å with H.", "binding": "6 of its C are each bonded to 1 Ta of the surface; its Pt is bonded to 4 Ta of the surface; 1 of its C is bonded to 2 Ta of the surface; 1 of its C is bonded to 3 Ta of the surface; 3 of its H are each bonded to 1 Ta of the surface. Within the adsorbate 4 Pt–C bonds opened.", "bonds_to_the_surface": {"adsorbate C (which had bonds to 2 C, 1 H and 1 Pt) to surface Ta": {"ang": [2.12, 2.19, 2.33, 2.38, 2.38, 2.43, 2.55], "bond_index_ICOBI": [0.64, 0.44, 0.4, 0.28, 0.32, 0.28, 0.26]}, "adsorbate Pt (which had bonds to 8 C) to surface Ta": {"ang": [2.72, 2.74, 2.97, 3.17], "bond_index_ICOBI": [0.3, 0.27, 0.13, 0.12]}, "adsorbate C (which had bonds to 3 H and 1 Pt) to surface Ta": {"ang": [2.48, 2.5, 2.79], "bond_index_ICOBI": [0.27, 0.26, 0.13]}, "adsorbate C (which had bonds to 3 C and 1 Pt) to surface Ta": {"ang": [2.49], "bond_index_ICOBI": [0.29]}, "adsorbate H (which had bonds to 1 C) to surface Ta": {"ang": [2.11, 2.12, 2.25], "bond_index_ICOBI": [0.09, 0.08, 0.06]}}, "height_of_its_lowest_C_over_the_outermost_Ta_ang": 1.8, "its_most_changed_bonds_free_and_adsorbed_ang": {"Pt–C": [[2.349, 4.789], [2.327, 4.687], [2.332, 3.503], [2.325, 3.428]], "C–C": [[1.413, 1.55], [1.421, 1.546], [1.434, 1.538], [1.428, 1.504]], "C–H": [[1.091, 1.153], [1.092, 1.139], [1.079, 1.111], [1.091, 1.122]]}, "largest_move_in_the_slab_but_for_H_ang": {"Ta": 0.21}, "shortest_distance_to_its_periodic_images_ang": 3.41}, "parts_of_the_energy_eV": {"straining_the_slab": 0.58, "straining_the_adsorbate": 8.78, "between_its_periodic_images_without_the_slab": -0.02, "joining_the_two_in_those_shapes": -15.11}, "rVV10's_term_within_the_whole_eV": -1.18, "bader_charges_e": {"net_on_the_adsorbate's_atoms": -2.96, "at_its_closest_bonds_before_and_after": {"adsorbate C (which had bonds to 3 C and 1 Pt)": [-0.06, -0.38], "adsorbate C (which had bonds to 2 C, 1 H and 1 Pt)": [-0.12, -0.3], "adsorbate Pt (which had bonds to 8 C)": [0.55, -0.05], "adsorbate H (which had bonds to 1 C)": [-0.02, -0.11]}}, "dipole_of_the_free_adsorbate_debye": 1.8, "work_function_clean_and_covered_eV": [4.98, 3.62], "d_band_centre_of_the_clean_site_from_the_fermi_level_eV": {"Ta": 1.24}, "other_relaxed_structures": [{"binding": "Its Pt is bonded to 3 Ta of the surface; 2 of its C are each bonded to 1 Ta of the surface; 1 of its C is bonded to 2 Ta of the surface; 2 of its H are each bonded to 1 Ta of the surface; 1 of its H is bonded to 2 Ta of the surface. Within the adsorbate 3 Pt–C bonds opened.", "closest_bonds": ["adsorbate Pt (which had bonds to 8 C) to surface Ta, 2.68 Å", "adsorbate Pt (which had bonds to 8 C) to surface Ta, 2.77 Å"], "energy_from_the_same_zero_eV": -2.96}, {"binding": "2 of its C are each bonded to 1 Ta of the surface; 1 of its C is bonded to 2 Ta of the surface; 2 of its C are each bonded to 3 Ta of the surface; 2 of its H are each bonded to 1 Ta of the surface. Within the adsorbate 3 Pt–C bonds opened.", "closest_bonds": ["adsorbate C (which had bonds to 3 C and 1 Pt) to surface Ta, 2.09 Å", "adsorbate C (which had bonds to 2 C, 1 H and 1 Pt) to surface Ta, 2.26 Å"], "energy_from_the_same_zero_eV": -2.51}], "structure": {"about": "In Å, from the slab's nearest atom, with z along the outward normal.", "cell_ang": [[11.41, 0.0, 0.0], [-3.803, 10.757, 0.0], [0.0, 0.0, 28.0]], "adsorbate": ["Pt -0.89 -1.52 2.07", "C 1.89 -5.30 2.06", "C 3.01 -4.30 1.89", "C 4.16 -4.53 2.87", "C 2.32 -2.92 1.88", "C 0.83 -3.13 2.20", "C 0.62 -4.58 1.70", "H 1.91 -5.98 2.90", "H 4.89 -3.72 2.82", "H 4.70 -5.47 2.67", "H 3.77 -4.59 3.89", "H 2.79 -2.14 2.49", "H 0.62 -3.04 3.27", "H -0.29 -5.07 2.10", "C -2.25 -3.08 2.47", "H -2.41 -3.98 1.79", "H -3.24 -2.74 2.76", "H -1.78 -3.56 3.34", "C 0.56 -0.04 2.44", "H 0.15 0.85 2.92", "H 1.26 0.41 1.64", "H 1.28 -0.51 3.11", "C -2.38 -0.24 2.78", "H -2.67 -0.65 3.75", "H -2.06 0.79 2.91", "H -3.36 -0.23 2.23"], "nearest_atoms_of_the_slab": ["Ta 0.00 0.00 0.00", "Ta 1.95 -5.50 -0.05", "Ta -2.08 -2.88 0.01", "Ta 0.83 -2.82 0.03", "Ta -2.88 -0.13 0.03", "Ta 3.66 -2.87 -0.03", "Ta -0.94 -5.50 -0.10", "Ta 2.84 -0.09 -0.16", "Ta 4.75 -5.48 -0.10", "Ta -3.80 -5.55 -0.20", "Ta 1.90 2.57 -0.19", "Ta -5.75 -0.09 -0.15", "Ta -4.87 -2.80 -0.20", "Ta -1.01 2.58 -0.19", "Ta -3.88 2.54 -0.17"]}}, "as_the_other_functionals_relaxed_it": {"rev-vdW-DF2": {"lattice_longer_by_percent": 0.2, "bond_from_its_C_to_Ta_ang": 2.13}}, "orbital_levels_from_the_vacuum_eV": {"about": "An empty level within 1.2 eV of the vacuum is left out.", "r²SCAN+rVV10": {"free_adsorbate": {"highest_filled": -5.28}}}, "notes_on_the_results": {"doubts": ["It counts as whole, but has 4 Pt–C bonds stretched by over 18%, and so has gone part of the way to a reaction."]}, "runs_below": "They are those on the slab with its adsorbate, and any that ran out of memory. The references' had like inputs, and are left out with their warnings. The first steps were stopped after six on purpose, which the DFT code can call a failure.", "run_times": ["relaxations with a learned potential, and not DFT (90 atoms): 49 s on one shared H100.", "search for poses with the learned potential PET-MAD-S 1.6.0 and D3, 2 runs (90 atoms): 836 to 952 s each on 16 vCPUs (Intel Xeon).", "run in the DFT code that needed more memory, 19 runs: 179 to 841 s each on 8 vCPUs (AMD EPYC, AMD EPYC 9755, Intel Xeon).", "r²SCAN+rVV10 first steps from several poses in the DFT code, 4 runs (90 atoms): 1,800 to 2,805 s each on 16 vCPUs (AMD EPYC, Intel Xeon).", "r²SCAN+rVV10 relaxation, 7 runs (90 atoms): 957 to 3,356 s each on 16 vCPUs (AMD EPYC, AMD EPYC 9755, Intel Xeon).", "r²SCAN+rVV10 single point, 4 runs (90 atoms): 611 to 1,744 s each on 16 vCPUs (AMD EPYC 9755, Intel Xeon).", "rev-vdW-DF2 relaxation, 2 runs (90 atoms): 763 to 1,180 s each on 16 vCPUs (AMD EPYC 9755, Intel Xeon).", "rev-vdW-DF2 single point, 2 runs (90 atoms): 337 to 388 s each on 16 vCPUs (AMD EPYC 9755, Intel Xeon).", "vdW-DF2 relaxation, 2 runs (90 atoms): 619 to 4,356 s each on 16 vCPUs (AMD EPYC, AMD EPYC 9755).", "vdW-DF2 single point, 2 runs (90 atoms): 157 to 338 s each on 16 vCPUs (AMD EPYC, AMD EPYC 9755)."]}